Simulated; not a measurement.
{"formula": "Lu2ZnS4", "space_group": "Pnma", "property": "spin–orbit splittings at the band edges", "method": {"name": "r²SCAN with spin–orbit coupling", "program": "dft", "known_error": "In our tests on 11 semiconductors with no atom heavier than tellurium, r²SCAN's split-off energies were typically 5% under the measured ones (in Carrier and Wei, arXiv:cond-mat/0403409), while its gaps are usually too narrow, and its spin splittings have had only one test against measurement (Sakano et al., arXiv:1205.3005)."}, "notes": ["The bands, and so the gap, were made self-consistent with spin–orbit coupling, with no atom moved.", "The crystal has an inversion, which with time reversal keeps every level twofold, so no band's spins are split.", "The remaining notes are on the crystal's structure and ground state.", "The gap in r²SCAN is typically 20 to 30% too narrow, by our tests."], "values": {"r²SCAN_gap_without_the_coupling_eV": 2.7, "r²SCAN_gap_with_the_coupling_eV": 2.66, "valence_top_at": "Γ", "conduction_bottom_at": "Γ", "valence_split_off_energy_eV": 0.11, "valence_spin_splitting_meV": 0, "valence_spin_splitting_coefficient_α_eV_Å": 0, "conduction_spin_splitting_meV": 0, "conduction_spin_splitting_coefficient_α_eV_Å": 0}, "measured": ["Measured: band gap 3.7 eV (olivine type)."], "structure": {"cell": {"a": 13.235, "b": 7.691, "c": 6.239}, "sites": [["Lu", "4a", 0, 0, 0], ["Lu", "4c", 0.235, 0.25, 0.4974], ["Zn", "4c", 0.4086, 0.25, 0.9129], ["S", "4c", 0.0714, 0.25, 0.745], ["S", "4c", 0.4099, 0.25, 0.2775], ["S", "8d", 0.168, 0.5106, 0.2434]], "relaxed_in": "r²SCAN", "starting_structure": "a calculated one from the Materials Project"}, "ground_state": {"method": "r²SCAN", "program": "dft", "energy_above_hull_meV_per_atom": 12, "magnetic_order": "none"}, "notes_on_the_results": {"notes": ["Without the coupling, the valence edge at Γ has three levels within 82 meV. With it, the second pair of levels there lies 52 meV lower than the first, and the third 154 meV lower. That fits one threefold level which the crystal field has split, with a split-off energy of 115 meV, though the levels' orbitals weren't examined.", "Without the coupling, the conduction edge isn't a threefold level that lies clear of the other bands, so it gets no split-off energy."]}, "run_times": {"this_property": ["r²SCAN+SOC single point with band energies (28 atoms, 18 k-points, with a search for the band edges over many further k-points): 33 s on 16 vCPUs (AMD EPYC)."]}}